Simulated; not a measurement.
{"formula": "C4H12N2O10Se2V2", "space_group": "P2_1/c", "property": "refractive index and optical absorption", "method": {"name": "r²SCAN+rVV10 by independent particles, moved to HSE06's gap, without excitons, local fields, phonons or spin–orbit coupling", "program": "dft", "known_error": "In our tests on 54 crystals with direct gaps over 1.2 eV, it missed the refractive index measured below the gap by 3% on average, while Abbe numbers were about a quarter too high, and absorption near the edge was often only half the measured."}, "notes": ["Local fields would lower the index and the absorption most for light polarised perpendicular to its layers. In our tests on four layered semiconductors, that index less the one within the layers was 0.2 to 0.6 too high, so a large birefringence may be half the real one, and a small one many times too small or of the wrong sign.", "The onsets share the error of HSE06's gap. In our tests on 35 oxides of early transition metals to which it gave over 4 eV, HSE06's gap was always wider than the measured one, mostly an edge of absorption, by 1.0 eV on average.", "Coordinates of k are in the reciprocal axes of the conventional cell.", "The remaining notes are on the crystal's structure and ground state.", "The gap in r²SCAN+rVV10 is typically 20 to 30% too narrow, by our tests."], "values": {"refractive_index_at_long_wavelengths": 1.92, "electronic_permittivity": 3.7, "refractive_index_at_589_nm": 1.97, "refractive_index_at_589_nm_by_polarisation": {"along b": 1.86, "at 37° from c": 1.96, "at 10° from a": 2.1}, "birefringence_at_long_wavelengths": 0.219, "birefringence_at_589_nm": 0.242, "abbe_number": 24, "onset_of_direct_absorption_at_1_per_μm_eV": 4.3, "onset_above_band_gap_eV": 0.06, "onset_of_direct_absorption_at_10_per_μm_eV": 4.36, "direct_absorption_at_589_nm_per_μm": 0, "efficiency_of_an_ideal_solar_cell_0.5_μm_thick_by_direct_absorption_percent": 0.0}, "structure": {"cell": {"a": 10.071, "b": 6.117, "c": 10.606, "beta": 116.2}, "sites": [["N", "4e", 0.1514, 0.0391, 0.0346], ["H", "4e", 0.0016, 0.1389, 0.8337], ["H", "4e", 0.0365, 0.1898, 0.5565], ["H", "4e", 0.1035, 0.6008, 0.3389], ["H", "4e", 0.1625, 0.1857, 0.2173], ["H", "4e", 0.2062, 0.6006, 0.5896], ["H", "4e", 0.2367, 0.1375, 0.0374], ["V", "4e", 0.3497, 0.5264, 0.9875], ["C", "4e", 0.044, 0.5154, 0.3881], ["C", "4e", 0.0787, 0.1553, 0.1106], ["O", "4e", 0.1723, 0.014, 0.4166], ["O", "4e", 0.3385, 0.693, 0.1648], ["O", "4e", 0.3568, 0.6745, 0.4243], ["O", "4e", 0.4034, 0.2244, 0.6159], ["O", "4e", 0.4106, 0.0876, 0.3804], ["Se", "4e", 0.4483, 0.5955, 0.327]], "relaxed_in": "r²SCAN+rVV10", "starting_structure": "a measured one from the Crystallography Open Database"}, "ground_state": {"method": "r²SCAN+rVV10", "program": "dft", "energy_above_hull_meV_per_atom": 232, "magnetic_order": "none"}, "notes_on_the_results": {"notes": ["Every transition is moved up by 1.13 eV, which makes the least direct gap 4.30 eV, as in HSE06. The band gap in HSE06 is 4.24 eV, and without phonons nothing is absorbed between the two.", "The transition across r²SCAN+rVV10's least direct gap, at a point near k = (0.3, 0.35, 0), is weak: its Kane energy 2|p|²/m is 0.09 eV, as a mean over polarisations. The first transition at that point whose mean Kane energy is 1 eV or more lies 0.78 eV higher. But absorption is strong just above that gap, so the transition across the least direct gap doesn't describe the edge.", "The polarisations' onsets lie close together: their spread, from where one reaches 1 per μm to where all do, is 0.03 eV.", "Up to 11 eV, the mean ε₂, smoothed, has peaks of 1.9 at 4.5 eV, 4.0 at 5.1 eV, 2.8 at 5.9 eV and 3.8 at 8.0 eV."]}, "run_times": {"this_property": ["HSE06 single point with band energies (64 atoms, 12 k-points, bands at 4 k-points): 4.5 min on 16 vCPUs (Intel Xeon).", "r²SCAN+rVV10 single point with independent-particle optics, 2 runs (64 atoms, 32 k-points): 39 s (1 k-point for the optics, 108 empty bands) and 10 min (167 empty bands) on 16 vCPUs (Intel Xeon).", "Together these used 4.1 vCPU-hours."]}}